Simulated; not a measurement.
{"formula": "Sr4Cu2Au5", "space_group": "P2/m", "property": "electric field gradients and quadrupole couplings", "method": {"name": "r²SCAN", "program": "dft", "known_error": "These runs use's own PAW data, which differ from the ground state's."}, "notes": ["The gradients are for atoms at rest. Vzz is the tensor's principal value of largest size. A coupling is the size of eQVzz/h, for the isotope's tabulated quadrupole moment Q (Stone, IAEA, INDC(NDS)-0833, 2021). A site's number counts its element's sites in the structure's order.", "Spin–orbit coupling is left out, which can move the gradients at and beside Au. In our tests it moved some heavy elements' by next to nothing, and Bi's in Bi₂Se₃ by over half."], "caution": "Some of these results are doubtful; see the notes after them.", "structure": {"cell": {"a": 7.497, "b": 4.24, "c": 8.699, "beta": 91.73}, "sites": [["Sr", "2m", 0.2361, 0, 0.3737], ["Sr", "2m", 0.2746, 0, 0.8671], ["Cu", "2n", 0.4347, 0.5, 0.6223], ["Au", "1b", 0, 0.5, 0], ["Au", "2n", 0.0948, 0.5, 0.6415], ["Au", "2n", 0.3738, 0.5, 0.1289]], "relaxed_in": "r²SCAN", "starting_structure": "a calculated one from the Alexandria database"}, "values": {"sites": {"Sr1": {"Vzz_1e21_V_per_m2": 3.02, "asymmetry": 0.76, "isotope": "87Sr", "quadrupole_coupling_size_MHz": 22.2, "highest_NQR_line_MHz": 3.53}, "Sr2": {"Vzz_1e21_V_per_m2": -3.99, "asymmetry": 0.4, "isotope": "87Sr", "quadrupole_coupling_size_MHz": 29.4, "highest_NQR_line_MHz": 4.84}, "Cu": {"Vzz_1e21_V_per_m2": 5.28, "asymmetry": 0.14, "isotope": "63Cu", "quadrupole_coupling_size_MHz": 28.1, "highest_NQR_line_MHz": 14.1}, "Au1": {"Vzz_1e21_V_per_m2": -27.7, "asymmetry": 0.69, "Vzz_axis": "at 26° to its shortest bond (to Au)", "isotope": "197Au", "quadrupole_coupling_size_MHz": 366, "highest_NQR_line_MHz": 197}, "Au2": {"Vzz_1e21_V_per_m2": 20.3, "asymmetry": 0.39, "Vzz_axis": "along b", "isotope": "197Au", "quadrupole_coupling_size_MHz": 269, "highest_NQR_line_MHz": 138}, "Au3": {"Vzz_1e21_V_per_m2": 24.1, "asymmetry": 0.9, "Vzz_axis": "along b", "isotope": "197Au", "quadrupole_coupling_size_MHz": 319, "highest_NQR_line_MHz": 180}}}, "ground_state": {"method": "r²SCAN", "program": "dft", "energy_above_hull_meV_per_atom": 74, "magnetic_order": "none"}, "notes_on_the_results": {"notes": ["By Löwdin's projections in the DFT code, Au1's d orbitals hold 9.74 electrons, and dxy + dx²−y² − (dxz + dyz)/2 − dz² is 0.00, with z along the axis of Vzz; Au2's d orbitals hold 9.72 electrons, and dxy + dx²−y² − (dxz + dyz)/2 − dz² is 0.00, with z along the axis of Vzz; Au3's d orbitals hold 9.72 electrons, and dxy + dx²−y² − (dxz + dyz)/2 − dz² is 0.00, with z along the axis of Vzz. These counts move charge from anions to cations, so they compare only between sites with like neighbours, and to about 0.03 electron. A positive imbalance makes Vzz more positive, but uneven p orbitals, which aren't counted, often outweigh it.", "The gradient at Au1, Au2 and Au3 is less sure than the known error says. Those of linear gold(I) were 11 to 38% too small, and those of square-planar gold(III) up to 1.9 mm/s off, most of all where the measured one is near zero.", "At Sr1, Sr2 and Cu, a coarser mesh of k-points may change the gradient by up to a quarter, or by 0.04 × 10²¹ V/m² where it is small.", "Where the asymmetry is near 1, Vzz's sign and axis say little."]}, "run_times": {"this_property": ["r²SCAN single point with electric field gradients (11 atoms, 672 k-points): 50 s on 16 vCPUs (Intel Xeon).", "r²SCAN single point with electric field gradients on a coarser k-mesh as a check (11 atoms, 320 k-points): 98 s on 4 vCPUs (Intel Xeon).", "r²SCAN single point (11 atoms, 320 k-points): 20 s on 16 vCPUs (AMD EPYC).", "Together these used 25 vCPU-minutes."]}}